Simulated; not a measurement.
{"property": "capture of carriers at a defect's level", "host": "4H-SiC", "formula": "SiC", "space_group": "P6_3mc", "defect": "Mg on a site of Si next to Ti on a site of Si", "symbol": "Mg_Si–Ti_Si", "level": "(-1/-2)", "lies_on": "the quasi-cubic site of Si and the quasi-cubic site of Si", "series": ["Capture at the levels of Mg_Si–Ti_Si in 4H-SiC", "Capture at the (-1/-2) level of Mg_Si in 4H-SiC, alone and with a neighbouring defect", "Capture at the (-1/-2) level of Ti_Si in 4H-SiC, alone and with a neighbouring defect"], "method": "Every value is calculated by DFT, and not measured, in our plane-wave PAW DFT code. Each is under its method's name: the screened hybrid HSE06; DD-r²SCAN, which is r²SCAN with a share of 1/ε∞ = 0.151 of unscreened exact exchange; the middle-range hybrid HISS; or plain r²SCAN, whose gap is too narrow. The cell has 160 sites, on r²SCAN's lattice, with a shifted 2×2×2 k-mesh and smooth cutoffs centred on 390 eV (HSE06, DD-r²SCAN, HISS and r²SCAN). Each charge's start came from a search of many sites, shapes and spins in r²SCAN and HSE06, on an earlier build. HSE06 relaxed those starts. To find two states that a downhill path joins, one charge's structure is then given the other charge and relaxed. Each method relaxed both states at those spins, and followed each along the line through the minima, with closed shells kept unpolarised. Lower electronic states were searched for at both minima's structures, and not at the other points. The points take a looser SCF tolerance than the default, which moved a test's energy by under 0.2 meV. Where the carrier leaves its orbital on the defect, the difference of the two curves is extended as a straight line. Levels have Kumagai and Oba's correction (Phys. Rev. B 89, 195205), and count from that method's own band edges. The ions beyond the cell are added, as a second vibration that a point charge displaces, to the relaxation energies, Huang–Rhys factors, light, barriers and cross-sections. Cross-sections follow Alkauskas, Yan and Van de Walle (Phys. Rev. B 90, 075202), on each method's anharmonic curves. All take HSE06's electron–phonon coupling with the bands within 26 meV of the edge, uncorrected for the cell's charge, and a point charge's Sommerfeld factor at HSE06's harmonic mean mass. That analysis is by our own code. There is no spin–orbit coupling, dispersion term, vibrational entropy or narrowing of the gap by vibrations.", "lab_check": {"result": "This kind missed most of the marks that were set before it was compared with measurements. Only its levels passed. The figures are HSE06's, mostly for Si, Ge and GaN, and no gate oxide or silicon nitride was checked.", "levels": "Passed in HSE06 and DD-r²SCAN, and missed in the other two. 55 of 57 were found, and missed by 0.13 eV on average (10% of the gap), and by up to 0.67. DD-r²SCAN's missed by 0.13, HISS's by 0.18 and r²SCAN's by 0.28. Differences within a host missed by 0.14 eV, which is 90% of their mean size, though those over 0.2 eV had the right sign in 93% of pairs. The only three in oxides (Ga₂O₃ and ZnO) were all about 0.4 eV too shallow (34 to 71% of their depth). HSE06's gaps of GaN and AlN are 8% too narrow, and the other hybrids' 5 to 16% too wide. Oxides' gaps may be further off.", "relaxation_energies": "Missed. 20 were too large by 0.17 eV on average (53% of the measured mean), as an offset and not a factor, and the other hybrids' were larger still. In GaN about 0.07 eV of that comes from how the measured ones are defined. Changes within a host were good to 28%, and those over 0.1 eV had the right sign in 96% of pairs. Ten phonon energies were 37% too low, largely as they leave out the ions beyond the cell.", "light": "Missed. All 16 energies were too low, by 0.45 eV on average (17%; DD-r²SCAN's missed by 12% and HISS's by 11%) and by up to 1.3 in ZnO, though changes over 0.2 eV within a host all had the right sign. Ten widths in GaN were within 11% on average, but their order was unreliable.", "cross_sections": "Missed badly. 30 of 44 got a value. The 16 that release under three times their relaxation energy were off by a median factor of 10, and by up to 10⁵. The other 14 were off by a median factor of about 6,000, and by up to 10¹⁰ or more, nearly all too low, as were all 7 at attractive centres.", "barriers": "Missed. The cross-sections' own had a value for only 11, which missed by 0.02 eV on average, or as much as their size. Of the 16 classical barriers on the curves, 8 were under 0.1 eV, and the rest were 0.12 to 2.3 eV. So a high barrier or a small cross-section here doesn't show that the real capture is slow."}, "known_error": "A random sample, of 69 levels of 25 defects, was repeated in HSE06 in a cell about twice as large, at one k-point. In gaps over 2 eV the levels moved by 0.3% of the gap on average, the relaxation energies by 1.5% of their mean and the barriers by 5% of theirs. In narrower gaps those were 1.3%, 7% and 27%, the last mostly in a few cases. Cross-sections typically moved under twofold, but at worst by over 10⁵ (in Ge). By the later, fuller set of those repeats, about one in nine distances between the minima, and one in seven Huang–Rhys factors, moved by 10% or more. Searching 26 crossings in all coordinates changed their barriers by about 20% of their mean, and lowered 5 by over 0.1 eV. In a small cell, VASP's HSE06 repeated 172 sums of the two relaxation energies to 0.3% of their mean in the wider gaps, and to 0.5% in the narrower. In one more it ended in another electronic state, and was 55% higher. A barrier that rests on an extended curve is rough. Searching 61 defects again, with three times the random moves, found a lower state at 7 of their 183 stable charges (4%).", "definitions": "Q is the mass-weighted distance along the straight line from the higher charge's minimum (x = 0) to the lower's (x = 1). A charge's relaxation energy is its energy at the other's structure above its own minimum. Its phonon energy is from the cell's curvature along Q about that minimum, and its Huang–Rhys factor counts the phonons in its relaxation. A barrier on the curves is the least classical energy at which the two states meet, with the carrier at its band's edge. Tunnelling or a crossing off the line can make a real activation energy far lower, and a repulsive centre's field adds to it. Marcus's is (released − λ)²/4λ, for the mean relaxation energy λ, where the two are within twofold. A capture is inverted if it releases more than the final charge's relaxation energy. Light's energies are vertical ones, between the level and that band's edge. They're given where they lie in the gap and both charges keep the carrier on the defect, and don't show that it glows. A width is at half height, for a Gaussian. It takes one vibration along the line for all those in the cell, and so is narrower than they would give wherever soft and stiff ones both take part. A cross-section is for direct capture by many phonons alone, into one final structure, and is the coefficient over √(3kT/m), with the density-of-states mass. It leaves out capture through excited or hydrogen-like states, other vibrations, Auger capture and light, so a real one can be far larger. The carrier is taken to be in its band, though many oxides trap holes by themselves. A host's atom between the sites, with an empty site beside it, has sometimes just swung aside by about 1 Å, with its bonds whole. A small v is a vacancy.", "band_gap_eV": {"HSE06": 3.14, "DD-r²SCAN": 3.5, "HISS": 3.68, "r²SCAN": 2.61}, "level_above_valence_band_eV": {"HSE06": 1.1, "DD-r²SCAN": 1.27, "HISS": 1.37, "r²SCAN": 0.83}, "distance_between_the_minima_u½Å": {"HSE06": 0.77, "DD-r²SCAN": 0.79, "HISS": 0.85, "r²SCAN": 0.66}, "longest_move_of_an_atom_Å": {"HSE06": 0.07, "DD-r²SCAN": 0.07, "HISS": 0.08, "r²SCAN": 0.06}, "part_of_each_relaxation_energy_from_ions_beyond_the_cell_eV": 0.09, "states": [{"charge": -1, "net_spin_μB": 1, "structure_in_HSE06": "One Ti lies on a 4-fold site of Si, with 4 C at 1.92 to 2.03 Å. One Mg lies on a 4-fold site of Si, with 4 C at 2.06 to 2.18 Å. Those two atoms are 3.05 Å apart.", "relaxation_energy_eV": {"HSE06": 0.33, "DD-r²SCAN": 0.36, "HISS": 0.45, "r²SCAN": 0.23}, "phonon_energy_meV": {"HSE06": 61, "DD-r²SCAN": 62, "HISS": 65, "r²SCAN": 57}, "Huang_Rhys_factor": {"HSE06": 4.8, "DD-r²SCAN": 5.1, "HISS": 6.3, "r²SCAN": 3.3}}, {"charge": -2, "net_spin_μB": 0, "structure_in_HSE06": "One Ti lies on a 4-fold site of Si, with 4 C at 1.90 to 2.04 Å. One Mg lies on a 4-fold site of Si, with 4 C at 2.08 to 2.09 Å. Those two atoms are 3.07 Å apart.", "relaxation_energy_eV": {"HSE06": 0.4, "DD-r²SCAN": 0.43, "HISS": 0.5, "r²SCAN": 0.32}, "phonon_energy_meV": {"HSE06": 68, "DD-r²SCAN": 69, "HISS": 71, "r²SCAN": 67}, "Huang_Rhys_factor": {"HSE06": 5.4, "DD-r²SCAN": 5.7, "HISS": 6.6, "r²SCAN": 4.2}}], "electron_capture": {"reaction": "Mg_Si–Ti_Si(-1) + e⁻ → Mg_Si–Ti_Si(-2)", "centre": "repulsive", "energy_released_eV": {"HSE06": 2.04, "DD-r²SCAN": 2.24, "HISS": 2.31, "r²SCAN": 1.78}, "Marcus's_barrier_eV": {"HSE06": 1.89, "DD-r²SCAN": 2.16, "HISS": 1.75, "r²SCAN": 2.04}, "emitted_light_eV": {"HSE06": 1.63, "DD-r²SCAN": 1.81, "HISS": 1.8, "r²SCAN": 1.46}, "its_width_at_0_K_eV": {"HSE06": 0.43, "DD-r²SCAN": 0.44, "HISS": 0.47, "r²SCAN": 0.39}, "absorbed_light_that_frees_the_carrier_eV": {"HSE06": 2.37, "DD-r²SCAN": 2.59, "HISS": 2.76, "r²SCAN": 2.01}, "doubts_on_the_cross_section": "In HSE06 the capture releases over three times its relaxation energy, where one vibration gives far too little, and other routes usually take over.", "direct_multiphonon_cross_section_at_300_K_cm²": {"HSE06": "under 1e-24", "DD-r²SCAN": "under 1e-24", "HISS": "under 1e-24", "r²SCAN": "under 1e-24"}, "in_HSE06": {"coupling_eV_per_u½Å": 0.019, "coupling_taken_at": "Mg_Si–Ti_Si(-2)", "Sommerfeld_factor_at_300_K": 0.014}}, "hole_capture": {"reaction": "Mg_Si–Ti_Si(-2) + h⁺ → Mg_Si–Ti_Si(-1)", "centre": "attractive", "energy_released_eV": {"HSE06": 1.1, "DD-r²SCAN": 1.27, "HISS": 1.37, "r²SCAN": 0.83}, "barrier_rests_on_an_extended_curve_in": "HSE06, DD-r²SCAN, HISS and r²SCAN", "Marcus's_barrier_eV": {"HSE06": 0.37, "DD-r²SCAN": 0.48, "HISS": 0.42, "r²SCAN": 0.28}, "emitted_light_eV": {"HSE06": 0.77, "DD-r²SCAN": 0.91, "HISS": 0.92, "r²SCAN": 0.6}, "its_width_at_0_K_eV": {"HSE06": 0.34, "DD-r²SCAN": 0.36, "HISS": 0.42, "r²SCAN": 0.29}, "absorbed_light_that_frees_the_carrier_eV": {"HSE06": 1.51, "DD-r²SCAN": 1.69, "HISS": 1.88, "r²SCAN": 1.15}, "doubts_on_the_cross_section": "In HSE06 the capture releases over three times its relaxation energy, where one vibration gives far too little, and other routes usually take over. An attractive centre often captures much faster through its hydrogen-like states.", "direct_multiphonon_cross_section_at_300_K_cm²": {"HSE06": 6.4e-16, "DD-r²SCAN": 1.2e-16, "HISS": 4.4e-16, "r²SCAN": 1.9e-15}, "its_range_among_the_hybrids_in_decades": 0.7, "in_HSE06": {"coupling_eV_per_u½Å": 0.086, "coupling_taken_at": "Mg_Si–Ti_Si(-1)", "Sommerfeld_factor_at_300_K": 27.0, "coefficient_at_300_K_cm³_per_s": 5.8e-09, "cross_section_cm²": {"150 K": 9.9e-16, "450 K": 6.8e-16}, "its_activation_energy_near_300_K_eV": -0.01}}, "agreement_between_methods": {"the_level_lies": {"in the gap's lower half": "HSE06, DD-r²SCAN, HISS and r²SCAN"}, "the_lower_barrier_on_the_curves_is": {"the hole's": "HSE06, DD-r²SCAN, HISS and r²SCAN"}, "the_electron's_capture_is": {"inverted": "HSE06, DD-r²SCAN, HISS and r²SCAN"}, "the_hole's_capture_is": {"inverted": "HSE06, DD-r²SCAN, HISS and r²SCAN"}, "range_of_λ_among_the_hybrids_as_percent_of_its_mean": 27}, "atoms_in_HSE06": {"orbital_that_takes_the_carrier": "By Löwdin's projections at x = 0.5 and one k-point, which can make like atoms differ, it has 49% on C7 (mostly p), 6% on C9 (mostly p) and 6% on C5 (mostly p), and 5% on the half of the atoms that is furthest from the defect.", "bonds_and_near_distances_that_change_most_Å_from_-1_to_-2": ["C7–Mg1 2.182 → 2.077", "Si2–C7 1.865 → 1.816", "Si3–C7 1.855 → 1.809", "C7–Si1 1.853 → 1.810", "C1–Mg1 2.068 → 2.095", "Si1–C8 1.879 → 1.904"], "columns": "atom | place at x = 0, in Å from the defect's middle | move to x = 1, in Å | moments at x = 0 and 1, in μB | Bader charges likewise", "nearest_atoms": ["Ti1 | -0.78 1.31 -0.03 | 0.01 0.00 0.01 | 0.02 0.00 | 1.87 1.85", "Mg1 | 0.78 -1.31 0.03 | -0.01 -0.04 -0.01 | 0.06 0.00 | 1.63 1.63", "C1 | -0.96 -0.47 -0.70 | -0.01 0.03 0.00 | 0.02 0.00 | -2.53 -2.52", "C2 | -2.44 2.27 -0.64 | 0.01 -0.01 0.00 | 0.01 0.00 | -2.65 -2.67", "C3 | 0.88 2.26 -0.65 | 0.01 0.01 -0.01 | 0.00 0.00 | -2.67 -2.68", "C4 | -0.78 1.31 2.01 | 0.00 0.00 0.01 | 0.00 0.00 | -2.66 -2.68", "C5 | 2.48 -0.37 -0.67 | 0.00 0.01 0.00 | 0.03 0.00 | -2.88 -2.90", "C6 | 0.76 -1.36 2.10 | 0.00 0.02 0.01 | 0.03 0.00 | -2.88 -2.90", "C7 | 0.75 -3.37 -0.68 | 0.00 0.06 0.02 | 0.45 0.00 | -2.44 -2.89", "Si1 | 2.33 -4.01 0.05 | -0.06 0.00 -0.04 | 0.04 0.00 | 2.87 2.88", "Si2 | 0.76 -3.14 -2.54 | 0.00 -0.01 0.06 | 0.04 0.00 | 2.86 2.87", "Si3 | -0.82 -4.03 0.04 | 0.06 0.00 -0.03 | 0.04 0.00 | 2.87 2.88", "C8 | 2.30 -4.01 1.93 | -0.01 0.00 -0.01 | 0.00 0.00 | -2.87 -2.86", "C9 | 2.30 -5.78 -0.60 | 0.01 -0.01 0.01 | 0.05 0.00 | -2.81 -2.86"]}, "curves_in_HSE06": {"columns": "x | Q in u½Å | the cell's energy in eV above its own minimum, of Mg_Si–Ti_Si(-1) | of Mg_Si–Ti_Si(-2). Brackets mark a point that the curve leaves out, as one charge's electrons are changing their state there or before it, and a dash one that wasn't obtained.", "points": ["-3.17 | -2.43 | 2.587 | 4.745", "-1.51 | -1.16 | 0.599 | 1.858", "-0.74 | -0.57 | 0.143 | 0.921", "0.00 | 0.00 | 0.000 | 0.314", "0.25 | 0.19 | 0.016 | 0.178", "0.50 | 0.38 | 0.064 | 0.080", "0.75 | 0.58 | 0.142 | 0.020", "1.00 | 0.77 | 0.246 | 0.000", "1.66 | 1.27 | (0.471) | 0.145", "2.33 | 1.79 | – | 0.609", "3.01 | 2.31 | – | 1.410", "3.70 | 2.84 | – | 2.612"]}, "host_crystal": {"primitive_cell_Å": ["3.0779 0.0000 0.0000", "-1.5390 2.6655 0.0000", "0.0000 0.0000 10.0772"], "supercell_matrix": [[0, 4, 0], [2, -1, -1], [-5, -2, 0]], "nearest_image_Å": 12.3, "means_over_directions_in_r²SCAN": {"optical_permittivity": 6.64, "static_permittivity": 10.0, "mean_longitudinal_optical_phonon_meV": 121}, "masses_of_one_band_and_valley_in_HSE06": {"electron": {"density_of_states": 0.35, "harmonic_mean": 0.34}, "hole": {"density_of_states": 1.6, "harmonic_mean": 0.68}}}, "run_times": ["HSE06 relaxation and search for lower electronic states in our DFT code, 3 runs (160 atoms): 22 to 38 s each on one H100.", "HSE06 in our DFT code: both charges' relaxations, the points of both curves, and the searches for lower electronic states (160 atoms): 168 s on one H100.", "HSE06 relaxation of the perfect supercell, and band edges in the primitive cell, in our DFT code (160 atoms): 12 s on one H200.", "HSE06 electron–phonon couplings with the band edges in our DFT code (160 atoms): 97 s on one H100.", "DD-r²SCAN in our DFT code: both charges' relaxations, the points of both curves, and the searches for lower electronic states (160 atoms): 199 s on one H100.", "DD-r²SCAN relaxation of the perfect supercell, and band edges in the primitive cell, in our DFT code (160 atoms): 15 s on one H100.", "HISS in our DFT code: both charges' relaxations, the points of both curves, and the searches for lower electronic states (160 atoms): 262 s on one H100.", "HISS relaxation of the perfect supercell, and band edges in the primitive cell, in our DFT code (160 atoms): 33 s on one H200.", "r²SCAN in our DFT code: both charges' relaxations, the points of both curves, and the searches for lower electronic states (160 atoms): 910 s on 32 vCPUs (AMD EPYC 9755).", "r²SCAN relaxation of the perfect supercell, and band edges in the primitive cell, in our DFT code (160 atoms): 17 s on 32 vCPUs (AMD EPYC)."]}